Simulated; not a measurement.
{"formula": "YGeF7", "space_group": "P2_1", "property": "band gap under pressure", "method": {"name": "r²SCAN, from cells of slightly less and more volume with the shape and atoms relaxed, at 0 K", "program": "dft", "known_error": "In our tests of r²SCAN on nine mostly stiff crystals without moments, the gap's dE/d ln V was on average 1.0 eV from the measured one and its dE/dP 7 meV per GPa, though a soft crystal's error per GPa can be many times that."}, "notes": ["The remaining notes are on the crystal's structure and ground state.", "The gap of a halide in r²SCAN is typically 25 to 35% too narrow, by our tests."], "caution": "Some of these results are doubtful; see the notes after them.", "structure": {"cell": {"a": 5.806, "b": 5.371, "c": 7.852, "beta": 101.95}, "sites": [["Y", "2a", 0.1629, 0, 0.1879], ["Ge", "2a", 0.3075, 0.0146, 0.7216], ["F", "2a", 0.076, 0.6618, 0.0301], ["F", "2a", 0.0644, 0.8047, 0.7106], ["F", "2a", 0.1122, 0.2795, 0.7065], ["F", "2a", 0.262, 0.0053, 0.4893], ["F", "2a", 0.3616, 0.0275, 0.9551], ["F", "2a", 0.4806, 0.2643, 0.2628], ["F", "2a", 0.4574, 0.7319, 0.2781]], "relaxed_in": "r²SCAN", "starting_structure": "a guess, made by putting other elements into another crystal's structure, and relaxing or resizing it with learned potentials"}, "values": {"gap_slope_with_pressure_meV_per_GPa": null, "gap_slope_with_log_volume_eV": null, "least_direct_gap_slope_with_log_volume_eV": null, "hydrostatic_bulk_modulus_GPa": 50.7}, "ground_state": {"method": "r²SCAN", "program": "dft", "energy_above_hull_meV_per_atom": 11, "band_gap_eV": 7.12, "magnetic_order": "none"}, "notes_on_the_results": {"notes": ["With 2% less and more volume (steps of 0.02 in ln V), and the shape and atoms relaxed, the pressure changes by +0.92 and −1.11 GPa, which is a bulk modulus of 50.7 GPa. Each 1% of volume changes a by 0.24%, b by 0.59% and c by 0.27%, and the angles too.", "The r²SCAN gap changes by +53 meV when squeezed and by −99 meV when stretched. Those make no single slope. The squeezed side alone gives a dE/d ln V of −2.67 eV and the stretched side −4.97, and neither counts as a result.", "The least direct gap changes by +52 meV when squeezed and by −104 meV when stretched. Those make no single slope. The squeezed side alone gives a dE/d ln V of −2.58 eV and the stretched side −5.20, and neither counts as a result.", "Its elastic constants didn't settle whether the structure is mechanically stable, and these results are for it with its symmetry kept.", "The remaining notes are on the crystal's structure and ground state.", "The crystal lies 11 meV per atom above another structure of this formula, one built by analogy with a form of YPtF₇, in space group P2_1/c."]}, "run_times": {"this_property": ["r²SCAN relaxation in a fixed cell, 9 runs (18 atoms, 160 k-points): from 16 s (3 steps) to 37 s (6 steps) on 16 vCPUs (AMD EPYC), summing to 4.4 min.", "r²SCAN single point with band energies, 3 runs (18 atoms, bands at 60 k-points): from 10 s (36 k-points) to 12 s (48 k-points) on 16 vCPUs (AMD EPYC), summing to 32 s.", "Together these used 79 vCPU-minutes."]}}